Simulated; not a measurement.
{"formula": "Zr5As2Te4", "space_group": "R-3m", "property": "one free layer's structure and bands, and the energy to peel it off the crystal", "method": {"name": "r²SCAN+rVV10", "program": "dft", "known_error": "In our tests its exfoliation energies lay within the wide scatter of measurements for three crystals and 35% under the one measurement for a fourth, and of gapless layers only graphene has been compared, whose work function it put 0.3 eV too low."}, "notes": ["The layer's values leave out spin–orbit coupling.", "The shortest contact between the crystal's layers is Te–Te.", "The layer was relaxed with about 14 Å of vacuum between its images, keeping its symmetry, and wasn't tested for distortions or unstable vibrations. Its cell is converged to about 0.3% by its stress, with any steps made between relaxations in fixed cells.", "The space group and the ground state are the bulk crystal's, as are the sizes of the errors in the later notes, though their warnings about the method hold for the layer too."], "values": {"exfoliation_energy_meV_per_Å2": 23.6, "exfoliation_energy_meV_per_atom": 28, "layer_band_gap_eV": 0.0, "layer_states_at_fermi_level_per_eV_per_atom": 0.28, "layer_work_function_eV": 5.17, "layer_magnetic_order": "none", "layer_thickness_between_outermost_nuclei_Å": 17.34, "layer_strain_when_freed_percent": 0.0, "layer_spacing_in_the_crystal_Å": 20.6, "shortest_contact_between_layers_Å": 3.96}, "structure": {"free_layer": {"layer_group_in_its_standard_setting": "p-3m1", "cell": {"a": 3.878, "b": 3.878, "gamma": 120.0}, "columns": ["element", "x", "y", "height_Å"], "atoms": [["Zr", 0.6667, 0.3333, -6.817], ["Zr", 0.0, 0.0, -3.868], ["Zr", 0.0, 0.0, 0.0], ["Zr", 0.0, 0.0, 3.868], ["Zr", 0.3333, 0.6667, 6.817], ["As", 0.3333, 0.6667, -5.319], ["As", 0.6667, 0.3333, 5.319], ["Te", 0.0, 0.0, -8.669], ["Te", 0.6667, 0.3333, -1.879], ["Te", 0.3333, 0.6667, 1.879], ["Te", 0.0, 0.0, 8.669]], "relaxed_in": "r²SCAN+rVV10"}, "bulk_crystal": {"cell": {"a": 3.878, "c": 61.804}, "sites": [["Zr", "3a", 0, 0, 0], ["Zr", "6c", 0, 0, 0.0626], ["Zr", "6c", 0, 0, 0.4437], ["As", "6c", 0, 0, 0.2473], ["Te", "6c", 0, 0, 0.1403], ["Te", "6c", 0, 0, 0.3637]], "relaxed_in": "r²SCAN+rVV10", "starting_structure": "a calculated one, made by putting other elements into a structure from the Materials Project or the Crystallography Open Database and relaxing it with the learned potential PET-OMat"}}, "ground_state": {"method": "r²SCAN+rVV10", "program": "dft", "energy_above_hull_meV_per_atom": 12, "magnetic_order": "none"}, "run_times": {"this_property": ["r²SCAN+rVV10 single point, 9 runs (11 atoms): from 8 s (196 k-points, cell with vacuum) to 39 s (784 k-points) on 16 vCPUs (AMD EPYC), summing to 2.7 min.", "r²SCAN+rVV10 relaxation in a fixed cell (11 atoms, 196 k-points, cell with vacuum, 5 steps): 11 s on 16 vCPUs (AMD EPYC).", "r²SCAN+rVV10 single point with band energies (11 atoms, 196 k-points, bands at 121 k-points, cell with vacuum): 12 s on 16 vCPUs (AMD EPYC).", "Together these used 50 vCPU-minutes."]}}